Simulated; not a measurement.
{"formula": "Rb2PbPuSe4", "space_group": "P2/m", "property": "phonon spectrum", "method": {"name": "harmonic phonons by finite displacements in r²SCAN+rVV10", "program": "The DFT code for the forces and phonopy 4.13 for the interpolation, with our own scripts for the force constants and sums", "known_error": "In our tests of r²SCAN on magnetic insulators, mostly with a U, the highest optical frequency at Γ, without any longitudinal shift, was typically 1% from the measured one and at worst 35% (17 crystals), and the entropy, which lacks the spins' part, up to 22% too low (4)."}, "notes": ["The force constants are from frozen waves at 8 distinct wavevectors, on a superlattice that is at least 8 Å across.", "On a superlattice under 10 Å across the displacements may be off by 5% or more, since it has few of the long waves on which they rest.", "The sums over the modes are given whether or not the crystal survives to each temperature, and leave out anharmonicity, thermal expansion and the spins' part.", "An instability between the calculated wavevectors could be missed, as could a weak one to a uniform strain.", "The Debye temperature is that of a Debye spectrum with the same mean frequency, and can lie far from the usual one, which rests on the sound waves.", "The dispersion's lines are in the reciprocal axes of the conventional cell, and run from Γ up to the wave that doubles the primitive cell. A point with * is interpolated, which is least sure for the lowest branches, and can make a real mode imaginary. On a superlattice under 10 Å across, a low mode with * can be off by half or more, as one was in our test of HfVGe. Without the LO–TO splitting, its longitudinal modes may be too low at ζ = 0, and any interpolated point is less sure.", "Wavevectors q are in the reciprocal axes of the conventional cell.", "The vibrations are calculated without spin–orbit coupling, which can shift them with such heavy atoms.", "We haven't tested the vibrations of any compound of Np, Pu, Am or Cm against measurement.", "The remaining notes are on the crystal's structure and ground state.", "A partly filled 5f shell has several states in r²SCAN, and a calculation can end in one that is up to 0.1 eV per atom above the lowest, with another gap and another ranking of the magnetic orders.", "r²SCAN puts the filled 5f levels of plutonium too high and the empty ones too low, so the real gap may be much wider than r²SCAN's.", "r²SCAN+rVV10 can choose the wrong magnetic order, or give one to a crystal that really has none."], "caution": "Some of these results are doubtful; see the notes after them.", "structure": {"cell": {"a": 7.56, "b": 4.338, "c": 8.186, "beta": 107.46}, "sites": [["Rb", "1a", 0, 0, 0], ["Rb", "1e", 0.5, 0.5, 0], ["Pb", "1f", 0, 0.5, 0.5], ["Pu", "1g", 0.5, 0, 0.5], ["Se", "2m", 0.2585, 0, 0.702], ["Se", "2n", 0.2853, 0.5, 0.3036]], "relaxed_in": "r²SCAN+rVV10", "starting_structure": "a calculated one from the Alexandria database"}, "values": {"has_imaginary_modes": false, "highest_frequency_cm-1": 174, "optical_frequencies_at_gamma_cm-1": [44, 47, 58, 58, 64, 66, 75, 91, 98, 108, 112, 117, 118, 119, 126, 129, 131, 134, 153, 160, 160], "frequencies_at_zone_boundary_cm-1": {"q = (1/2, 0, 1/2)": [26, 31, 33, 36, 54, 56, 57, 62, 72, 74, 87, 101, 105, 109, 115, 120, 125, 128, 130, 132, 147, 154, 162, 169], "q = (0, 0, 1/2)": [28, 29, 48, 48, 53, 54, 58, 65, 76, 77, 79, 92, 95, 107, 115, 118, 122, 125, 129, 132, 144, 154, 167, 174], "q = (1/2, 0, 0)": [37, 40, 42, 44, 54, 63, 64, 65, 66, 71, 78, 90, 95, 98, 122, 122, 127, 131, 136, 138, 141, 154, 161, 174], "q = (0, 1/2, 0)": [40, 45, 51, 57, 64, 67, 70, 72, 73, 82, 82, 95, 105, 115, 117, 120, 124, 126, 132, 133, 138, 150, 155, 158], "q = (1/2, 1/2, 1/2)": [42, 42, 46, 47, 54, 60, 73, 74, 75, 77, 92, 102, 116, 117, 117, 118, 124, 124, 127, 128, 135, 150, 158, 160], "q = (1/2, 1/2, 0)": [44, 51, 54, 57, 60, 65, 70, 78, 79, 83, 86, 86, 105, 107, 110, 123, 126, 126, 129, 135, 136, 150, 159, 159], "q = (0, 1/2, 1/2)": [46, 50, 54, 55, 68, 68, 70, 75, 76, 79, 85, 93, 96, 102, 111, 127, 129, 130, 133, 134, 135, 148, 158, 158]}, "dispersion_cm-1": {"(ζ, 0, 0)": {"ζ = 0": [0, 0, 0, 44, 47, 58, 58, 64, 66, 75, 91, 98, 108, 112, 117, 118, 119, 126, 129, 131, 134, 153, 160, 160], "ζ = 1/8*": [10, 12, 20, 44, 48, 58, 59, 63, 66, 75, 91, 98, 104, 113, 115, 119, 119, 128, 129, 133, 136, 153, 159, 164], "ζ = 1/4*": [21, 23, 38, 44, 51, 57, 61, 64, 65, 74, 88, 96, 98, 107, 118, 120, 123, 128, 131, 137, 138, 153, 158, 169], "ζ = 3/8*": [32, 32, 43, 49, 54, 56, 63, 65, 65, 73, 81, 92, 95, 101, 120, 121, 128, 128, 135, 138, 140, 154, 159, 173], "ζ = 1/2": [37, 40, 42, 44, 54, 63, 64, 65, 66, 71, 78, 90, 95, 98, 122, 122, 127, 131, 136, 138, 141, 154, 161, 174]}, "(0, ζ, 0)": {"ζ = 0": [0, 0, 0, 44, 47, 58, 58, 64, 66, 75, 91, 98, 108, 112, 117, 118, 119, 126, 129, 131, 134, 153, 160, 160], "ζ = 1/8*": [13, 22, 33, 50, 54, 58, 61, 66, 68, 73, 89, 97, 109, 109, 118, 118, 120, 126, 127, 132, 139, 151, 158, 159], "ζ = 1/4*": [25, 39, 55, 56, 58, 65, 65, 67, 69, 82, 83, 91, 107, 111, 117, 120, 121, 126, 128, 129, 145, 148, 155, 157], "ζ = 3/8*": [35, 46, 55, 58, 61, 65, 69, 70, 76, 78, 85, 93, 106, 114, 116, 121, 124, 125, 130, 135, 137, 151, 156, 156], "ζ = 1/2": [40, 45, 51, 57, 64, 67, 70, 72, 73, 82, 82, 95, 105, 115, 117, 120, 124, 126, 132, 133, 138, 150, 155, 158]}, "(0, 0, ζ)": {"ζ = 0": [0, 0, 0, 44, 47, 58, 58, 64, 66, 75, 91, 98, 108, 112, 117, 118, 119, 126, 129, 131, 134, 153, 160, 160], "ζ = 1/8*": [9, 10, 18, 44, 48, 58, 58, 63, 67, 75, 90, 98, 105, 114, 114, 119, 119, 124, 129, 132, 137, 153, 159, 164], "ζ = 1/4*": [18, 19, 33, 45, 52, 57, 58, 62, 69, 76, 88, 95, 101, 111, 116, 118, 120, 124, 129, 132, 141, 154, 161, 169], "ζ = 3/8*": [25, 26, 44, 46, 55, 55, 57, 64, 73, 76, 84, 93, 97, 108, 116, 117, 121, 124, 129, 132, 144, 154, 165, 173], "ζ = 1/2": [28, 29, 48, 48, 53, 54, 58, 65, 76, 77, 79, 92, 95, 107, 115, 118, 122, 125, 129, 132, 144, 154, 167, 174]}}, "density_of_states": {"bin_width_cm-1": 10, "percent_of_modes": [0, 0, 1, 3, 8, 11, 9, 9, 5, 5, 6, 8, 13, 7, 5, 7, 3, 0]}, "mean_frequency_cm-1": 97, "mean_frequency_by_element_cm-1": {"Rb": 78, "Pb": 61, "Pu": 92, "Se": 117}, "debye_temperature_of_the_mean_frequency_K": 187, "widest_gap_cm-1": 0, "zero_point_energy_meV_per_atom": 18.1, "vibrational_free_energy_meV_per_atom": {"50 K": 17, "100 K": 9, "200 K": -22, "298 K": -65, "600 K": -240, "1000 K": -532}, "vibrational_entropy_J_per_K_mol_atoms": {"50 K": 8.8, "100 K": 21.1, "200 K": 36.8, "298 K": 46.4, "600 K": 63.7, "1000 K": 76.4}, "isochoric_heat_capacity_J_per_K_mol_atoms": {"50 K": 13.8, "100 K": 20.9, "200 K": 23.8, "298 K": 24.4, "600 K": 24.8, "1000 K": 24.9}, "isochoric_specific_heat_at_298_K_J_per_g_K": 0.208, "mean_on_site_force_constant_N_per_m": {"Rb": 33, "Pb": 53, "Pu": 151, "Se": 69}, "rms_displacement_along_one_axis_at_298_K_Å": {"Rb": 0.141, "Pb": 0.123, "Pu": 0.092, "Se": 0.11}, "rms_displacement_along_one_axis_at_0_K_Å": {"Rb": 0.053, "Pb": 0.04, "Pu": 0.031, "Se": 0.046}, "rms_displacement_by_axis_at_298_K_Å": {"Rb": {"a": 0.148, "b": 0.143, "c": 0.133}, "Pb": {"a": 0.12, "b": 0.122, "c": 0.123}, "Pu": {"a": 0.091, "b": 0.085, "c": 0.098}, "Se": {"a": 0.111, "b": 0.108, "c": 0.109}}}, "ground_state": {"method": "r²SCAN+rVV10", "program": "dft", "energy_above_hull_meV_per_atom": 0, "magnetic_order": "antiferromagnetic"}, "notes_on_the_results": {"notes": ["No Born charges could be had, so the LO–TO splitting is left out near Γ, and the top of each band of modes may be too low. So may the highest frequency, and any gap between the bands may be too wide or not be real.", "The zone's boundary is listed only where a wave doubles the cell. The softest mode there has 42% of its kinetic energy on Pb, 36% on Se and 22% on Rb. Rb moves furthest.", "The spectrum has no gap wider than 6 cm⁻¹.", "The forces are those of its calculated antiferromagnetic order at 0 K.", "The remaining notes are on the crystal's structure and ground state.", "The ground state's moments on plutonium are the spins alone, without the orbital moments that spin–orbit coupling brings. The real moments on plutonium, and their order, may be quite different, or they may vanish."]}, "run_times": {"this_property": ["r²SCAN+rVV10 single point, 75 runs (spin-polarised): from 6.2 min (16 atoms, 128 k-points) to 43 min (32 atoms, 64 k-points) on 16 vCPUs (AMD EPYC), summing to 29 h.", "r²SCAN+rVV10 single point, 3 runs (spin-polarised): from 9.9 min (16 atoms, 128 k-points) to 60 min (32 atoms, 64 k-points) on 32 vCPUs, summing to 2.1 h.", "r²SCAN+rVV10 single point, with its SCF unconverged, 3 runs (32 atoms, 64 k-points, spin-polarised): 44 to 50 min each on 16 vCPUs (AMD EPYC), summing to 2.4 h.", "PBEsol+U single point, 4 runs (16 atoms, spin-polarised): from 14 s (15 k-points, light settings) to 58 s (18 k-points) on 4 vCPUs (AMD EPYC), summing to 2.2 min.", "PBEsol+U search for the lowest filling of the orbitals, 2 runs (16 atoms, 6 k-points, spin-polarised, light settings): 96 s to 3.0 min each on 4 vCPUs (AMD EPYC).", "PBEsol+U relaxation, 3 runs (16 atoms, spin-polarised): from 4.2 min (80 k-points, 5 steps) to 6.2 min (80 k-points, 7 steps) on 16 vCPUs (AMD EPYC), summing to 16 min.", "PBEsol+U single point with band energies (16 atoms, 180 k-points, bands at 265 k-points, spin-polarised): 2.6 min on 16 vCPUs (AMD EPYC).", "phonopy, phonon spectrum and thermal properties from given force constants (8 atoms): 2 s on 4 vCPUs (AMD EPYC).", "phonopy, phonon density of states from given force constants (8 atoms): 2 s on 4 vCPUs (AMD EPYC).", "phonopy, phonon dispersion from given force constants (8 atoms): 2 s on 4 vCPUs (AMD EPYC).", "Together these used 573 vCPU-hours."]}}